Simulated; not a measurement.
{"formula": "YSc4Se6", "space_group": "Cmcm", "property": "orbital make-up of the electronic states", "method": {"name": "r²SCAN, with Löwdin's projections of the states", "program": "our DFT code", "known_error": "In our tests on 61 crystals, our DFT code and VASP agreed within 0.05 eV on a centre and 1 point on a share nine times in ten, but another choice of orbitals often changes a share by 10 to 60% of itself, and typically moves a centre by 0.1 eV, or by 0.3 for an early metal's d and 0.7 for a metal's p."}, "notes": ["Our DFT code projects the states on free atoms' orbitals, made orthogonal by Löwdin's method, and our own script averages over energy, so counts and shares are approximate.", "A shell's centre is the mean energy of the middle 80% of its filled states, over all its element's atoms, and its marks are the means around their 10% and 90% points. Its count includes its share of the bonds, so a formally empty shell has one too.", "Energies are from the Fermi level, and states are counted down to −17 eV. A shell may have gaps between its marks, so its centre is a mean and needn't be a level. Weight in a distant band can pull a mark far out, and the centre too.", "Densities of states are of both spins, and are converged to about 5%, except beside narrow peaks and in dips. Those at the Fermi level are averaged over about 0.1 eV, so beside a steep edge they take in its tail.", "The rest of the states lies in shells that aren't named, such as most elements' outer s, or in no orbital, as between the atoms. Most metals' empty p shells aren't projected on, so their neighbours' counts and shares take in part of that weight.", "The d shells of Y and Sc are wide enough to take in part of the neighbours' states, so their weight in the filled states and at the Fermi level can be too high.", "These states are calculated without spin–orbit coupling, which would split Se 4p."], "values": {"filled_shells": {"Y 4d": {"electrons_per_atom": 1.8, "centre_eV": null, "lower_mark_eV": null, "upper_mark_eV": -2.1}, "Sc 3d": {"electrons_per_atom": 1.9, "centre_eV": -3.41, "lower_mark_eV": null, "upper_mark_eV": -0.2}, "Se 4p": {"electrons_per_atom": 4.7, "centre_eV": -4.61, "lower_mark_eV": -6.2, "upper_mark_eV": -3.1}}, "states_at_the_fermi_level_per_eV_per_atom": 0.39, "mean_states_per_eV_per_atom_in_ranges_from_the_fermi_level": {"−1.5 to 0 eV": 0.18, "−0.3 to 0 eV": 0.37, "0 to 0.3 eV": 0.43, "0 to 1.5 eV": 1.04}, "shares_at_the_fermi_level_percent": {"Sc 3d": 83, "Se 4p": 7, "Y 4d": 5, "the rest": 6}, "states_at_the_fermi_level_per_eV_per_atom_of_its_element": {"Y 4d": 0.19, "Sc 3d": 0.88, "Se 4p": 0.048}}, "structure": {"cell": {"a": 3.844, "b": 12.702, "c": 19.878}, "sites": [["Y", "4c", 0, 0.1519, 0.25], ["Sc", "8f", 0, 0.0929, 0.6244], ["Sc", "8f", 0, 0.3579, 0.5381], ["Se", "4a", 0, 0, 0], ["Se", "4c", 0, 0.8169, 0.25], ["Se", "8f", 0, 0.269, 0.0878], ["Se", "8f", 0, 0.4524, 0.6619]], "relaxed_in": "r²SCAN", "starting_structure": "a calculated one from the Alexandria database"}, "ground_state": {"method": "r²SCAN", "program": "our DFT code", "energy_above_hull_meV_per_atom": 31, "magnetic_order": "none"}, "notes_on_the_results": {"notes": ["Part of Y 4d lies far down, among the s bands, which pull its lower mark down to −12.8 eV, and can pull its centre too, which comes out at −5.04 eV, so neither is given as a value.", "Part of Sc 3d lies far down, among the s bands, which pull its lower mark down to −9.1 eV, so that isn't given as a value.", "Within 1.5 eV of the Fermi level the density of states, per eV and atom and averaged over about 0.1 eV, is highest (1.87) at +1.40 eV. Unaveraged, it is under 0.002, as in a gap or a very light band, from about −2.13 to −1.43 eV."]}, "run_times": {"this_property": ["Our DFT code, r²SCAN single point with density of states (22 atoms, 300 k-points, 1,296-point k-mesh for the density of states): 4.3 min on 16 vCPUs (Intel Xeon)."]}}